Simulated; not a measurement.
{"formula": "CuF2", "space_group": "Pbcn", "property": "altermagnetism and spin splitting", "method": {"name": "r²SCAN+U (U = 3 eV on Cu)", "program": "dft", "known_error": "Its classing of a given order agreed with a second analysis for all 137 antiferromagnets in our tests, so it is as sure as the calculated order and structure."}, "notes": ["The remaining notes are on the crystal's structure and ground state.", "In our tests on five chlorides and bromides, the gap in r²SCAN with a U was up to 1.5 eV too narrow. We have tested no fluoride, whose gap may be several eV too narrow.", "r²SCAN+U can choose the wrong magnetic order, or give one to a crystal that really has none."], "values": {"is_altermagnet": false, "largest_spin_moment_within_a_sphere_μB": 0.8, "best_other_order_less_best_altermagnet_meV_per_magnetic_atom": -1.9}, "measured": ["Measured on CuF2 (P21/c): ordered moment 0.75 μB (for Cu, at 1.9 K, by neutron diffraction, on a powder)."], "structure": {"cell": {"a": 4.499, "b": 5.377, "c": 5.598}, "sites": [["Cu", "4c", 0, 0.1567, 0.25], ["F", "8d", 0.2425, 0.1004, 0.6109]], "relaxed_in": "r²SCAN+U (U = 3 eV on Cu)", "starting_structure": "a calculated one from the Open Quantum Materials Database"}, "ground_state": {"method": "r²SCAN+U", "program": "dft", "energy_above_hull_meV_per_atom": 7, "magnetic_order": "antiferromagnetic"}, "notes_on_the_results": {"notes": ["In the calculated order, spins are opposed in all of the Cu–Cu pairs at 3.27 Å and in all at 3.51 Å. The real crystal's pattern can be another.", "It isn't an altermagnet, since an inversion takes one spin's atoms to the other's, which makes the two spins' bands the same at every k-point. Of the orders that were searched, the best altermagnet lies 1.9 meV per Cu higher. That compares the best order of each sort on the structure and k-points of the search's rougher runs, and so leaves out what each gains by relaxing.", "The remaining notes are on the crystal's structure and ground state.", "The crystal lies 7 meV per atom above another structure of this formula, a measured one (COD 1533167) in space group P2_1/c."]}}